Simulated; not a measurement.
{"step": "Al(N(CH3)2)2(MeCp)* → Al(N(CH3)2)2* + (MeCp)*", "abbreviations": {"MeCp": "methylcyclopentadienyl, C6H7"}, "face": "D0₂₃-ZrAl₃(110)", "about": "Part of a network of reactions for the thermal atomic layer deposition of ZrAl3 on itself. The slab was cut from the crystal at rev-vdW-DF2's lattice (a = 4.007, c = 17.296 Å), and is 8.6 Å thick, with its lowest 57% of atoms held and Al outermost. In rev-vdW-DF2 it had the lowest surface energy of 26 endings of 5 low-index faces that aren't polar, each in its smallest cell, at chemical potentials midway between those of the film's equilibria with its two neighbouring solids. In rev-vdW-DF2's tests of this slab with Cl, CO and an adatom, a finer k-mesh than the energies' moved an energy of adsorption by up to 0.03 eV (1.9%), a wider cell (where the site was the same) by 0.01 eV (0.7%), and more held layers by 0.05 eV (3.6%), where the percentages are of those energies' mean size. The film is taken to be this form of the crystal, though it may grow in another, or be amorphous.", "method": "Plane-wave PAW DFT in our DFT code. rev-vdW-DF2 made the structures and vibrations, from starts that learned potentials proposed, and r²SCAN+rVV10, optB88-vdW and RPBE are single points on those structures. optB88-vdW is close kin to rev-vdW-DF2, so their agreement shows little, and RPBE has no dispersion, so it binds large fragments too weakly. A star marks what is adsorbed. Each fragment is alone in its cell on a clean face, where a film that grows is crowded and rough. Energies are electronic, with no zero-point energy unless they say so. The slab is Al110Zr30, with its lowest 80 atoms held, in a cell of 2.45 nm² by 25 Å, with a dipole correction. Its k-mesh is 2×2 shifted for structures and 2×2 shifted for energies, which are extrapolated from a Gaussian smearing of 0.2 eV. Each energy had a search for lower electronic states. rev-vdW-DF2's also tested for a magnet, and the other methods have spin only where it found one. Wavenumbers are with the slab held still, so by the reduced mass the stretch of a bond to one of its atoms is too low, by up to about half where that atom is much the lighter. Reactants and products are each at their lowest found, and apart, from runs that aren't among those timed here. Free molecules and solids were relaxed in rev-vdW-DF2 too, in cells and meshes of their own, and each method has one cutoff for them and the slab. Atoms count as bonded within 1.22 times the sum of their covalent radii plus 0.1 Å, and hollows of different stacking aren't told apart.", "search": "The learned potential PET-MAD began 32 scans, and refined the lowest, which it also tried at 24 other places. Another learned potential climbed from 32 copies of the lowest tops. DFT tried 3 of the lowest paths, and a lower one may exist. Moves between sites and conformers are taken to be faster than the step. One calculator jumped between all these structures, which is the likely cause of any warning on its trajectory's energy.", "known_errors": ["Against 15 barriers of small molecules on Ru, Rh, Ir and NiAl, derived from measurements (three are those of functionals that match molecular beams, one of them RPBE), the mean absolute error was 0.41 eV (46% of the mean size) in rev-vdW-DF2, 0.50 (55%) in r²SCAN+rVV10, 0.35 (39%) in optB88-vdW and 0.16 (18%) in RPBE. On average rev-vdW-DF2 put the 7 from the gas 0.56 eV (77%) too low, the 5 splittings on the surface 0.29 eV (31%) too low and the 3 recombinations 0.28 eV (22%) too high. In rev-vdW-DF2, 29 differences between them of over 0.2 eV (0.87 on average) were 58% off, and 86% had the right sign. So rev-vdW-DF2 missed our pass mark (0.2 eV and 25%, with differences under 50% off and 85% right in sign). RPBE met it. Trends between faces are barely tested. No measured case had a halogen, a precursor or a large ligand, or was on Mo or a silicide.", "In all 26 whole reactions that were checked against tabulated enthalpies (of metal halides, carbonyls and RuO₄), all four methods put the way from the gaseous precursor to the film too far uphill, by a mean 1.6 to 1.9 eV a molecule (47% to 57% of the mean size). Their spread doesn't show this error, and how it's shared among the steps is unknown.", "A random 162 steps were searched again on PET-MAD alone, about three times as hard and from another seed. In rev-vdW-DF2 its top was over 0.1 eV lower (about 14% of a typical barrier) in 24, and that much higher in 11. Only 10 of the lower ones were converged saddles that lead to the products, and those were at most 0.5 eV lower.", "As a test of the program alone, VASP made r²SCAN+rVV10 single points on the same structures for 1099 steps of smaller fragments without spin. Its barriers differed from our DFT code's by a mean 0.004 eV (0.6% of their mean size), and by at most 0.03."], "outcome": "The top is a saddle that was converged on DFT's forces, with a negative curvature along its mode. DFT relaxations from its two sides gave the structures before and after it. Those could stop at 0.05 eV/Å, so either may be a shelf and no true minimum.", "top_above_the_reactants_eV": {"rev-vdW-DF2": 0.47, "r²SCAN+rVV10": 0.47, "optB88-vdW": 0.5, "RPBE": 0.37, "range": "0.13 eV, 29% of their mean size (0.03 eV without RPBE)"}, "top_above_the_free_molecule_eV": {"rev-vdW-DF2": -2.63, "r²SCAN+rVV10": -2.74, "optB88-vdW": -2.62, "RPBE": -0.64, "range": "2.10 eV, 97% of their mean size (0.12 eV without RPBE)", "signs": "agree"}, "reaction_energy_eV": {"rev-vdW-DF2": -0.24, "r²SCAN+rVV10": -0.23, "optB88-vdW": -0.19, "RPBE": -0.7, "range": "0.51 eV, 150% of their mean size (0.05 eV without RPBE)", "signs": "agree"}, "rates": {"about": "By transition-state theory, at kT/h over the highest in free energy of the top and the two sides, with no tunnelling, diffusion or count of equivalent paths. Where two fragments meet, a constant is per site, and is to be multiplied by both coverages. The adsorbate's atoms vibrate harmonically on a rigid slab, with imaginary modes and those under 50 cm⁻¹ raised to that, which understates the entropy of what is loosely bound.", "°C": [200, 300, 400], "forward": {"rev-vdW-DF2_zero_point_change_to_the_top_eV": -0.05, "rev-vdW-DF2_prefactor_over_the_top_at_300_°C_per_s": "2.7e+12", "log10_rate_constant_per_s": {"rev-vdW-DF2": [7.9, 8.7, 9.3], "r²SCAN+rVV10": [8.0, 8.8, 9.4], "optB88-vdW": [7.6, 8.5, 9.1], "RPBE": [9.0, 9.6, 10.1], "range": [1.4, 1.1, 1.0], "range_without_RPBE": [0.4, 0.3, 0.3]}}, "backward": {"rev-vdW-DF2_zero_point_change_to_the_top_eV": 0.0, "rev-vdW-DF2_prefactor_over_the_top_at_300_°C_per_s": "1.8e+11", "log10_rate_constant_per_s": {"rev-vdW-DF2": [3.7, 5.0, 5.9], "r²SCAN+rVV10": [3.8, 5.1, 6.0], "optB88-vdW": [3.8, 5.1, 6.0], "RPBE": [-0.1, 1.8, 3.2], "range": [3.9, 3.3, 2.8], "range_without_RPBE": [0.1, 0.1, 0.1]}}, "from_the_gas": {"about": "Of an ideal gas that is trapped at every collision, and then either leaves or takes this step, on 15 sites a nm².", "collisions_per_site_and_s_at_10_Pa": [5800.0, 5300.0, 4900.0], "log10_chance_per_collision": {"rev-vdW-DF2": [0.0, 0.0, 0.0], "r²SCAN+rVV10": [0.0, 0.0, 0.0], "optB88-vdW": [0.0, 0.0, 0.0], "RPBE": [-2.5, -3.6, -4.3], "range": [2.5, 3.6, 4.3], "range_without_RPBE": [0.0, 0.0, 0.0]}}}, "in_rev-vdW-DF2": {"apart": {"Al(N(CH3)2)2(MeCp)*": "Al to 2 Al and 1 Zr; N to 1 Al (×2)", "Al(N(CH3)2)2*": "Al to 4 Al and 1 Zr; N to 1 Al (×2)", "(MeCp)*": "C to 1 Al (×2)"}, "along_the_path": {"before": {"eV_against_the_top_on_the_structures_mesh": -0.06, "parting_Al1–C9_Å": 2.13, "bonded": "Al to 3 Al and 1 Zr; N to 1 Al (×2)"}, "top": {"eV_against_the_top_on_the_structures_mesh": 0.0, "parting_Al1–C9_Å": 2.42, "bonded": "Al to 3 Al and 1 Zr; C to 1 Al (×2); N to 1 Al (×2)"}, "after": {"eV_against_the_top_on_the_structures_mesh": -0.16, "parting_Al1–C9_Å": 3.27, "bonded": "Al to 2 Al and 1 Zr; C to 1 Al (×2); N to 1 Al (×2)"}}, "at_the_top": {"bonds_to_the_slab_Å": {"Al1–Al(s)": [2.72, 2.86, 2.99], "Al1–Zr(s)": [2.83], "C11–Al(s)": [2.32], "C13–Al(s)": [2.53], "N19–Al(s)": [2.1], "N28–Al(s)": [2.04]}, "own_bonds_Å": {"C2–C6": 1.49, "C6–C7": 1.41, "Al1–C9": 2.42, "C7–C9": 1.42, "C9–C11": 1.46, "C6–C13": 1.42, "C11–C13": 1.44, "Al1–N19": 2.01, "C15–N19": 1.48, "N19–C20": 1.48, "Al1–N28": 2.03, "C24–N28": 1.48, "N28–C29": 1.47}, "bader_charge_e": -1.39, "bader_charges_e": {"Al1": 1.25, "C2": 0.01, "C6": -0.01, "C7": -0.05, "C9": -0.32, "C11": -0.36, "C13": -0.24, "C15": 0.29, "N19": -1.48, "C20": 0.3, "C24": 0.3, "N28": -1.49, "C29": 0.29}, "work_function_eV": {"clean": 4.21, "with_it": 3.55}, "d_band_centre_of_the_bonded_atoms_when_clean_eV": 1.24, "largest_move_of_a_slab_atom_Å": 0.22, "wavenumbers_cm-1": "73i 64 77 82 92 107 112 131 147 152 167 180 183 192 201 221 241 259 272 282 296 308 334 341 367 371 403 435 500 510 573 584 611 667 693 740 792 849 874 893 917 963 974 1009 1011 1018 1024 1048 1071 1073 1080 1096 1129 1132 1188 1195 1200 1213 1305 1336 1356 1360 1379 1383 1403 1410 1411 1417 1424 1431 1434 1439 1442 1450 1457 1460 1485 2861 2875 2877 2897 2901 2921 2936 2942 2950 2954 2966 3005 3010 3017 3031 3042 3055 3107 3120", "structure_Å": "Al1 0.00 0.00 1.33; C2 -4.59 2.92 2.85; H3 -5.61 2.67 3.19; H4 -4.15 3.63 3.58; H5 -4.69 3.46 1.89; C6 -3.74 1.70 2.71; C7 -2.37 1.62 2.98; H8 -1.76 2.46 3.32; C9 -1.92 0.29 2.79; H10 -1.10 -0.15 3.38; C11 -3.06 -0.50 2.34; H12 -3.21 -1.54 2.59; C13 -4.18 0.41 2.31; H14 -5.22 0.07 2.32; C15 1.00 2.47 2.48; H16 0.74 2.36 3.55; H17 0.09 2.81 1.95; H18 1.75 3.27 2.38; N19 1.50 1.20 1.92; C20 2.65 0.81 2.77; H21 3.20 -0.03 2.34; H22 3.36 1.66 2.84; H23 2.33 0.55 3.79; C24 -0.66 -2.64 2.88; H25 -0.69 -2.23 3.90; H26 -1.67 -2.66 2.46; H27 -0.33 -3.70 2.95; N28 0.27 -1.90 2.00; C29 1.63 -2.20 2.48; H30 1.80 -3.29 2.50; H31 1.78 -1.82 3.51; H32 2.39 -1.76 1.82; Zr(s) -0.34 0.19 -1.47; Al(s) -2.58 -0.85 0.09; Al(s) -0.12 -2.39 0.06; Al(s) 2.06 1.38 -0.10; Al(s) -5.06 0.72 -0.04"}}, "notes": ["Whatever has over nine atoms other than H is in a wider cell than the rest. Each energy is taken against its own cell's clean slab.", "No barrier was sought between the gas and its adsorbed state."], "run_times": ["a search for a fragment's poses with the learned potential PET-MAD (172 atoms): 1,412 s on 16 vCPUs (Intel Xeon).", "a search for a step's saddles with the learned potential PET-MAD (172 atoms): 2,903 s on 16 vCPUs (Intel Xeon).", "rev-vdW-DF2 search for a saddle and its ends in our DFT code, with the learned potential PET-MAD choosing the steps, 2 runs (172 atoms): 628 to 4,501 s each on 16 vCPUs (AMD EPYC).", "rev-vdW-DF2 relaxation of a slab in our DFT code (140 atoms): 65 s on 16 vCPUs (AMD EPYC).", "rev-vdW-DF2 single point on a slab in our DFT code, with a search for lower electronic states, 3 runs (140 to 172 atoms): 113 to 426 s each on 16 vCPUs (AMD EPYC, Intel Xeon).", "r²SCAN+rVV10 single point on a slab in our DFT code, with a search for lower electronic states, 2 runs (140 to 172 atoms): 155 to 157 s each on 16 vCPUs (AMD EPYC).", "optB88-vdW single point on a slab in our DFT code, with a search for lower electronic states, 2 runs (140 to 172 atoms): 55 to 106 s each on 16 vCPUs (AMD EPYC, Intel Xeon).", "RPBE single point on a slab in our DFT code, with a search for lower electronic states, 2 runs (140 to 172 atoms): 46 to 76 s each on 16 vCPUs (AMD EPYC, Intel Xeon).", "searches for saddles and their ends with a learned potential, and not DFT (172 atoms): 23 s on one shared H100.", "rev-vdW-DF2 force constants of an adsorbate by finite differences in our DFT code, 6 runs (172 atoms): 880 to 1,809 s each on 16 vCPUs (AMD EPYC, Intel Xeon)."]}